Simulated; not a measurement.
{"formula": "La2Fe2O3S2", "space_group": "I4/mmm", "property": "relaxed structure and formation energy", "method": {"name": "r²SCAN", "program": "dft", "known_error": "On oxides and halides in our tests, it missed measured formation enthalpies by 0.07 eV per atom and volumes by 1% on average. Its competing phases and elements may have used any of our builds. Put on one zero, their energies agreed within 0.13 meV per atom in nine of ten, but about one magnetic run in fifty ended in another state."}, "notes": ["A learned potential took the relaxation's first steps, and DFT finished it. No distortion of lower symmetry was looked for, except any that an order of spins or orbitals brings, so the crystal may be unstable against one.", "The hull is built from a list of measured and predicted phases of these elements, in the same method. Most of those were relaxed by a learned potential and then loosely by DFT, which in a few left the potential's cell as it was.", "In our tests the cohesive energies of 22 transition metals missed by 0.4 eV per atom on average, and a compound carries its elements' errors in proportion.", "A label such as O1 counts that element's sites, in the structure's order.", "Our list of phases has no other structure of this formula, so none was compared.", "The relaxed crystal is itself among the listed phases, one from the Materials Project.", "Its gap is called direct or indirect in the zone of the magnetic cell, which is 4 times as large as the crystal's primitive cell and folds its bands.", "r²SCAN can choose the wrong magnetic order, or give one to a crystal that really has none.", "r²SCAN puts the magnetic metals Cr, Fe and Co too low in energy beside many of their compounds, so this crystal's energy above the hull may be too high."], "caution": "Some of these results are doubtful; see the notes after them.", "values": {"formation_energy_eV_per_atom": -2.34, "energy_above_hull_meV_per_atom": 30, "cohesive_energy_eV_per_atom": 5.85, "band_gap_eV": 0.64, "gap_is_direct": true, "least_direct_gap_eV": 0.64, "density_g_per_cm3": 5.7, "volume_Å3_per_atom": 16.23, "magnetic_order": "antiferromagnetic", "kind_of_order_is_decided_in_this_method": true, "net_moment_μB_per_formula_unit": 0.0, "dimensions_of_bonding": 3, "is_polar": false, "nearest_neighbours_Å": {"Fe–O": 2.01, "La–O": 2.37, "Fe–S": 2.61}, "neighbours": {"La": "5 O (4 at 2.37 and 1 at 3.26 Å) and 4 S at 3.27 Å", "Fe": "2 O at 2.01 Å (180° apart), 4 S at 2.61 Å and 4 Fe at 2.85 Å [FeO₂S₄ octahedron, angles 79 to 101°]", "O1": "4 Fe at 2.01 Å and 2 La at 3.26 Å", "O2": "4 La at 2.37 Å", "S": "4 Fe at 2.61 Å and 4 La at 3.27 Å"}, "shortest_distances_of_other_pairs_Å": {"La–La": 3.78, "La–Fe": 3.83}, "lowest_mixture_of_other_formulas": [{"formula": "La2O2S", "space_group": "P-3m1", "share_of_atoms": 0.417, "formation_energy_eV_per_atom": -3.46, "structure_is_from": "the Materials Project"}, {"formula": "FeS", "space_group": "P4/nmm", "share_of_atoms": 0.278, "formation_energy_eV_per_atom": -0.55, "structure_is_from": "the Materials Project"}, {"formula": "LaFeO3", "space_group": "Pnma", "share_of_atoms": 0.278, "formation_energy_eV_per_atom": -2.79, "structure_is_from": "the Materials Project"}, {"formula": "Fe", "share_of_atoms": 0.028}], "energy_above_that_mixture_meV_per_atom": 30}, "structure": {"cell": {"a": 4.027, "c": 18.016}, "sites": [["La", "4e", 0, 0, 0.1809], ["Fe", "4c", 0, 0.5, 0], ["O", "2a", 0, 0, 0], ["O", "4d", 0, 0.5, 0.25], ["S", "4e", 0, 0, 0.408]], "relaxed_in": "r²SCAN", "before_relaxation": {"source": "a calculated one from the Open Quantum Materials Database", "space_group": "I4/mmm", "cell": {"a": 4.061, "c": 17.805}, "sites": [["La", "4e", 0, 0, 0.1813], ["Fe", "4c", 0, 0.5, 0], ["O", "2a", 0, 0, 0], ["O", "4d", 0, 0.5, 0.25], ["S", "4e", 0, 0, 0.4058]]}}, "notes_on_the_results": {"notes": ["Through its 5 O and 4 S, La shares faces with 4 La and 4 Fe, edges with 4 La, and corners with 5 La and 8 Fe. Through its 2 O and 4 S, Fe shares faces with 4 La and 4 Fe, edges with 2 Fe, and corners with 8 La and 2 Fe (Fe–O–Fe 180°).", "The formation energy is relative to double hcp La, ferromagnetic bcc Fe, O₂ molecules and orthorhombic S₈.", "Without a U, the gap in r²SCAN of a compound with moments on an open d shell can be several times too narrow."]}, "run_times": {"relaxation_and_ground_state": ["r²SCAN single point, 4 runs (9 atoms, spin-polarised): from 11 s (64 k-points) to 33 s (576 k-points) on 4 vCPUs (AMD EPYC), summing to 89 s.", "r²SCAN single point (18 atoms, 196 k-points, spin-polarised, light settings): 19 s on 16 vCPUs (AMD EPYC).", "r²SCAN relaxation (9 atoms, 243 k-points, spin-polarised, 7 steps): 46 s on 16 vCPUs (AMD EPYC).", "r²SCAN single point, 3 runs (9 atoms, 400 k-points, light settings): from 8 s to 16 s (spin-polarised) on 4 vCPUs (AMD EPYC), summing to 34 s.", "r²SCAN single point, 8 runs (spin-polarised): from 8 s (18 atoms, 200 k-points, light settings) to 34 s (36 atoms, 144 k-points, light settings) on 16 vCPUs (AMD EPYC), summing to 2.5 min.", "r²SCAN relaxation (18 atoms, 80 k-points, spin-polarised, 6 steps): 29 s on 16 vCPUs (AMD EPYC).", "r²SCAN single point with band energies, 3 runs (36 atoms, 75 k-points, spin-polarised): from 41 s (bands at 25 k-points) to 99 s (bands at 108 k-points) on 16 vCPUs (AMD EPYC), summing to 3.1 min.", "Together these used 2.0 vCPU-hours."]}}